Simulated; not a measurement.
{"formula": "Y4C3", "space_group": "I-43d", "property": "quasiparticle band gap", "method": {"name": "G₀W₀ from r²SCAN, without phonons or spin–orbit coupling, but for the values that name the coupling", "program": "dft", "known_error": "In our tests on 44 semiconductors without heavy atoms, none an oxide, G₀W₀ from r²SCAN missed the measured band gap by 0.15 eV on average, and was more often too wide."}, "notes": ["For the gap with spin–orbit coupling, each band edge is moved as the coupling moves it in r²SCAN.", "The DFT code gives the quasiparticle levels, and our own scripts extrapolate them in plane waves and k-points and interpolate them onto a denser mesh of k-points."], "caution": "Some of these results are doubtful; see the notes after them.", "structure": {"cell": {"a": 7.879}, "sites": [["Y", "16c", 0.0447, 0.0447, 0.0447], ["C", "12a", 0.375, 0, 0.25]], "relaxed_in": "r²SCAN", "starting_structure": "a calculated one from the Alexandria database"}, "values": {"band_gap_eV": 1.07, "gap_type": "direct", "valence_top_at": "Γ", "conduction_bottom_at": "Γ", "least_direct_gap_eV": 1.07, "numerical_error_eV": 0.06, "quasiparticle_weight_at_valence_top": 0.74, "quasiparticle_weight_at_conduction_bottom": 0.77, "gap_between_the_same_states_in_r²SCAN_eV": 0.8, "gap_between_the_same_states_with_bare_exchange_eV": 6.1, "band_gap_with_spin_orbit_eV": 1.06, "least_direct_gap_with_spin_orbit_eV": 1.06}, "ground_state": {"method": "r²SCAN", "program": "dft", "energy_above_hull_meV_per_atom": 52, "band_gap_eV": 0.8, "magnetic_order": "none"}, "notes_on_the_results": {"notes": ["Those differ slightly, which adds to the error of any difference between the runs, and can by itself fail a check.", "On 64 k-points, with the screening and the empty bands cut off at 100 eV, G₀W₀'s gap is an unconverged 0.89 eV. Extrapolating the mesh, from 27 and 64 points, changes that by +0.02 eV. Extrapolating the basis, by runs with harder PAW files and cutoffs of up to 260 eV on a coarser mesh, and by a remainder that is fitted to higher cutoffs in small cells, changes it by +0.16 eV. The numerical error is about ±0.06 eV, mostly from the basis.", "Spin–orbit coupling changes r²SCAN's gap by under 0.02 eV."]}, "run_times": {"this_property": ["G₀W₀@r²SCAN quasiparticle energies with their ground state, 2 runs (14 atoms, 611 bands, 100 eV screening cutoff): 7 s (2 k-points) and 27 s (3×3×3 k-mesh) on 4 vCPUs (Intel Xeon).", "G₀W₀@r²SCAN quasiparticle energies with their ground state (14 atoms, 4×4×4 k-mesh, 611 bands, 100 eV screening cutoff): 16 s on 16 vCPUs (AMD EPYC).", "G₀W₀@r²SCAN quasiparticle energies with their ground state, 2 runs (14 atoms, 2 k-points): 67 s (653 bands, 105 eV screening cutoff) and 2.3 min (1,233 bands, 165 eV screening cutoff) on 4 vCPUs (Intel Xeon).", "G₀W₀@r²SCAN quasiparticle energies with their ground state (14 atoms, 2 k-points, 2,384 bands, 260 eV screening cutoff): 2.9 min on 16 vCPUs (AMD EPYC).", "r²SCAN single point with band energies (14 atoms, 5×5×5 k-mesh, bands at 3 k-points): 6 s on 4 vCPUs (Intel Xeon).", "r²SCAN+SOC single point with band energies (14 atoms, 4×4×4 k-mesh, with a search for the band edges over many further k-points): 5 s on 16 vCPUs (AMD EPYC).", "Together these used 69 vCPU-minutes."]}}